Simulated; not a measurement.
{"formula": "Ba2MgSi2O7", "space_group": "P-42_1m", "property": "Bader charges", "method": {"name": "r²SCAN, with Bader's analysis of the density", "program": "our DFT code", "known_error": "In our tests on over 100 crystals, our DFT code's and VASP's mean charges of an element differed by 0.01 e in the median, and by about 0.3 e at most, in perchlorates, where our DFT code's match a calculation with all the electrons."}, "notes": ["Sites are numbered by element in the order of the structure's list, and are given only where an element's atoms differ by 0.05 e or more.", "A Bader charge is not an oxidation state: in a salt it's usually smaller, and in an alloy it also counts how the atoms share the space.", "Our own script averages the atoms' charges, and gives any maximum of the density on a bond between two like atoms of a non-metal or metalloid to those atoms.", "The remaining notes are on the crystal's structure and ground state.", "The gap in r²SCAN is typically 20 to 30% too narrow, by our tests."], "values": {"mean_charges_e": {"Ba": 1.64, "Mg": 1.76, "Si": 3.3, "O": -1.66}, "charges_of_unlike_sites_e": {"O1": -1.7, "O2": -1.63, "O3": -1.67}, "mean_basin_volumes_Å3": {"Ba": 24.3, "Mg": 5.3, "Si": 2.9, "O": 17.5}}, "structure": {"cell": {"a": 8.213, "c": 5.424}, "sites": [["Ba", "4e", 0.1647, 0.6647, 0.4899], ["Mg", "2a", 0, 0, 0], ["Si", "4e", 0.3629, 0.8629, 0.0448], ["O", "2c", 0, 0.5, 0.8617], ["O", "4e", 0.3593, 0.8593, 0.7487], ["O", "8f", 0.0778, 0.1944, 0.8226]], "relaxed_in": "r²SCAN", "starting_structure": "a calculated one from the Materials Project"}, "ground_state": {"method": "r²SCAN", "program": "our DFT code", "energy_above_hull_meV_per_atom": 0, "magnetic_order": "none"}, "run_times": {"this_property": ["Our DFT code, r²SCAN single point with Bader charges (24 atoms, 175 k-points): 16 s on 16 vCPUs (Intel Xeon)."]}}